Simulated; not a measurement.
{"formula": "MgZn5", "space_group": "Cmmm", "property": "relaxed structure and formation energy", "method": {"name": "r²SCAN", "program": "dft", "known_error": "On alloys and other crystals with few anions or none in our tests, it missed measured formation enthalpies by 0.05 eV per atom and volumes by 1.5% on average. Its competing phases and elements may have used any of our builds. Put on one zero, their energies agreed within 0.13 meV per atom in nine of ten, but about one magnetic run in fifty ended in another state."}, "notes": ["A learned potential took the relaxation's first steps, and DFT finished it. No distortion of lower symmetry was looked for, except any that an order of spins or orbitals brings, so the crystal may be unstable against one.", "The hull is built from a list of measured and predicted phases of these elements, in the same method. Most of those were relaxed by a learned potential and then loosely by DFT, which in a few left the potential's cell as it was.", "The states at the Fermi level are averaged over about 0.1 eV.", "A label such as Zn1 counts that element's sites, in the structure's order.", "The formation energy is relative to hcp Mg and hcp Zn."], "structure": {"cell": {"a": 3.929, "b": 11.729, "c": 3.951}, "sites": [["Mg", "2a", 0, 0, 0], ["Zn", "2c", 0.5, 0, 0.5], ["Zn", "4i", 0, 0.3262, 0], ["Zn", "4j", 0, 0.17, 0.5]], "relaxed_in": "r²SCAN", "before_relaxation": {"source": "a calculated one from the Alexandria database", "space_group": "Cmmm", "cell": {"a": 4.042, "b": 12.187, "c": 3.896}, "sites": [["Mg", "2a", 0, 0, 0], ["Zn", "2c", 0.5, 0, 0.5], ["Zn", "4i", 0, 0.3294, 0], ["Zn", "4j", 0, 0.1713, 0.5]]}}, "values": {"formation_energy_eV_per_atom": -0.009, "energy_above_hull_meV_per_atom": 80, "cohesive_energy_eV_per_atom": 1.52, "band_gap_eV": 0.0, "states_at_fermi_level_per_eV_per_atom": 0.27, "unenhanced_sommerfeld_coefficient_mJ_per_K2_per_mol_of_atoms": 0.64, "density_g_per_cm3": 6.41, "volume_Å3_per_atom": 15.17, "magnetic_order": "none", "dimensions_of_bonding": 3, "is_polar": false, "nearest_neighbours_Å": {"Zn–Zn": 2.66, "Mg–Zn": 2.79}, "neighbours": {"Mg": "12 Zn (4 at 2.79, 4 at 2.81 and 4 at 2.83 Å) [cuboctahedron]", "Zn1": "4 Mg at 2.79 Å and 8 Zn (4 at 2.80 and 4 at 2.84 Å) [cuboctahedron]", "Zn2": "10 Zn at 2.66 to 2.84 Å and 2 Mg at 2.83 Å [cuboctahedron]", "Zn3": "10 Zn at 2.69 to 2.80 Å and 2 Mg at 2.81 Å [cuboctahedron]"}, "shortest_distances_of_other_pairs_Å": {"Mg–Mg": 3.93}, "lowest_mixture_of_other_formulas": [{"formula": "Mg2Zn11", "space_group": "Pm-3", "share_of_atoms": 0.929, "formation_energy_eV_per_atom": -0.084, "structure_is_from": "the Materials Project"}, {"formula": "MgZn2", "space_group": "P6_3/mmc", "share_of_atoms": 0.071, "formation_energy_eV_per_atom": -0.165, "structure_is_from": "the Materials Project"}], "energy_above_that_mixture_meV_per_atom": 80}, "measured": ["Measured on MgZn5 (phase not stated): band gap 0 eV (metallic, no gap)."], "notes_on_the_results": {"notes": ["Another structure of this formula, one from the Materials Project in space group C2/m, lies 26 meV per atom below the crystal. That structure has a formation energy of −0.035 eV per atom and 15.5 Å³ per atom, and is listed with 24 atoms in its primitive cell. On its own mesh of k-points, that structure's gap is zero in r²SCAN. The Materials Project or the COD lists a sample in that space group.", "No lower state came from starting with parallel spins."]}, "run_times": {"relaxation_and_ground_state": ["The learned potential PET-MAD, first guess at the structure, which DFT may not use (6 atoms): 12 s on 4 vCPUs (AMD EPYC).", "r²SCAN single point, 5 runs (6 atoms): from 7 s (324 k-points, spin-polarised, light settings) to 13 s (972 k-points) on 4 vCPUs (AMD EPYC), summing to 48 s.", "r²SCAN relaxation (6 atoms, 400 k-points, 7 steps): 15 s on 4 vCPUs (AMD EPYC).", "r²SCAN relaxation (6 atoms, 972 k-points, 5 steps): 10 s on 16 vCPUs (AMD EPYC).", "r²SCAN single point with band energies (6 atoms, 480 k-points, bands at 375 k-points): 8 s on 16 vCPUs (AMD EPYC).", "Together these used 9.8 vCPU-minutes."]}}